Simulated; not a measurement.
{"material": "amorphous C₄₆Si₂₂H₁₈N₁₄ at 2.382 g/cm³", "nominal_atomic_percent": {"C": 46.0, "H": 18.0, "N": 14.0, "Si": 22.0}, "how_its_cells_were_made": "Learned potentials (NEPs) cooled 6 melts of about 113 atoms (starting temperature 3900 to 4000 K) at 8.8 to 35 K/ps, at the stated density. Of several coolings of each, the amorphous one of lowest energy was annealed by the learned potential PET-MAD. The amorphous ones were 6 from NEP89. VASP, in r²SCAN+rVV10 without spin, then relaxed each glass's atoms at 0 K. Springs hindered gas molecules from forming while it was hot. The density is an input. So fast a quench leaves far more dangling bonds than a real film has, and the composition may really crystallise or unmix.", "cells": 6, "density": {"method": "It's an input.", "g_per_cm3": 2.38}, "pressure": {"method": "The static pressure at that density, in r²SCAN+rVV10 by our DFT code.", "known_error": "It was within 1.5 GPa of VASP's in 19 films. It depends on the quench, and isn't a prediction of a deposited film's stress.", "gpa": -0.4}, "thermal_conductivity": {"method": "Calculated by the harmonic theory of Allen and Feldman, in r²SCAN+rVV10 without spin, by our plane-wave PAW DFT code. That relaxed each cell's atoms again at its volume, to 0.003 eV/Å, and found its force constants by perturbation theory, at 500 eV and the k-point (¼, ¼, ¼). They were interpolated to 4×4×4 wavevectors. The long-ranged forces of the Born charges are left out in every cell, where the filled and empty levels at that k-point, which may be a defect's, lie within 0.5 eV, and the levels there are smeared by 0.05 eV. A mode's diffusivity sums its couplings to the others by the heat flux, and we gave that sum's delta function a Gaussian's standard deviation of 2 to 2.2 meV, which is four spacings of the lower half of the modes. The modes have Bose–Einstein statistics, and the structure is frozen at every temperature. Anharmonicity, the long free paths of sound waves, any electrons' heat and a film's interfaces are left out.", "known_error": "It failed its check, and can read far too low. For 17 films of silicon nitride, silicon and carbon at room temperature, it gave a median 0.7 of the measured value, and 0.4 to 1.0 for eight in ten. It told them apart no better than one constant does. Hydrogenated silicon came out at a third of the measured value, and a bulk diamond-like carbon at under a tenth. Three carbon films read 0.8 to 1.5 at room temperature, and 0.4 to 0.9 at 100 K.", "numerical_tests": "In tests on ten networks' cells, more k-points moved the value at 300 K by 1% or less, and the Born charges' forces by up to 3%. Twice the atoms raised silicon's by 11%. VASP's force constants, with our own sum, agreed within about 1% in one cell.", "cautions": ["Some of these results are doubtful; see the notes after them."], "at_300_k_w_per_m_k": 1.07, "its_standard_error_over_the_cells": 0.02, "by_cell_at_300_k_w_per_m_k": {"1": 1.01, "2": 1.1, "3": 1.06, "4": 1.15, "5": 1.03, "6": 1.05}, "thermal_diffusivity_at_300_k_mm2_per_s": 0.559, "by_temperature_w_per_m_k": {"100 K": 0.41, "150 K": 0.653, "200 K": 0.836, "250 K": 0.969, "300 K": 1.07, "400 K": 1.19, "500 K": 1.27, "600 K": 1.31}, "notes_on_the_results": {"cautions": ["In every cell, halving or doubling the Gaussian changes the value at 100 K by 11 to 18%."]}}, "minimum_thermal_conductivity": {"method": "Cahill and Pohl's formula, for comparison, with the speeds of sound from Voigt's averages of VASP's r²SCAN+rVV10 elastic constants. For those a learned potential proposed how the ions follow a strain.", "known_error": "For 17 films, the value at 300 K was a median 0.75 of the measured one, and 0.55 to 1.5 for eight in ten. It told them apart no better than one constant does.", "longitudinal_and_transverse_speeds_km_per_s": [9.78, 5.7], "at_300_k_w_per_m_k": 1.7, "at_high_temperature_w_per_m_k": 2.6}, "thermodynamics": {"method": "Our harmonic sums over the same r²SCAN+rVV10 modes of our DFT code, at constant volume.", "known_error": "They weren't checked against measurements. They leave out anharmonicity, expansion, the glass transition and the configurational entropy.", "heat_capacity_j_per_g_k": {"100 K": 0.178, "150 K": 0.344, "200 K": 0.51, "250 K": 0.664, "300 K": 0.802, "400 K": 1.03, "500 K": 1.19, "600 K": 1.31}, "vibrational_entropy_at_300_k_j_per_k_and_mole_of_atoms": 7.9, "zero_point_energy_mev_per_atom": 158.0}, "vibrations": {"method": "Our sums over the same harmonic r²SCAN+rVV10 modes and Allen–Feldman diffusivities of our DFT code, with the cells pooled. A participation ratio is 1 where all atoms share a mode's energy equally.", "known_error": "They weren't checked against measurements. In four cells of various glasses, VASP's wavenumbers agreed within about 5 cm⁻¹ (root mean square). So small a cell describes the lowest band poorly, and overstates a localised mode's participation ratio.", "columns": ["per cent of the modes", "their mean diffusivity in mm²/s", "per cent of the conductivity at 300 K", "their mean participation ratio at Γ"], "by_wavenumber_per_cm": {"0 to 200": [6.0, 1.256, 29.2, 0.33], "200 to 400": [18.3, 0.706, 43.7, 0.38], "400 to 600": [16.3, 0.442, 18.8, 0.37], "600 to 800": [16.0, 0.212, 6.0, 0.29], "800 to 1000": [15.7, 0.117, 1.9, 0.18], "1000 to 1200": [9.5, 0.045, 0.3, 0.1], "1200 to 1400": [7.5, 0.029, 0.1, 0.07], "1400 to 1600": [4.0, 0.019, 0.0, 0.05], "1600 to 1800": [0.5, 0.001, 0.0, 0.02], "1800 to 2000": [0.1, 0.0, 0.0, 0.01], "2000 to 2200": [0.1, 0.0, 0.0, 0.01], "2200 to 2400": [0.1, 0.0, 0.0, 0.01], "2600 to 2800": [0.2, 0.0, 0.0, 0.01], "2800 to 3000": [1.5, 0.001, 0.0, 0.01], "3000 to 3200": [3.4, 0.001, 0.0, 0.01], "3200 to 3400": [0.1, 0.0, 0.0, 0.01], "3400 to 3600": [0.4, 0.0, 0.0, 0.01]}}, "run_times": ["r²SCAN+rVV10 relaxation, perturbation theory and Allen–Feldman sums in our DFT code, 6 runs (111 to 113 atoms): 468 to 586 s each on 16 vCPUs (AMD EPYC)."]}